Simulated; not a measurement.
{"formula": "FeCo14Ge", "space_group": "P4/mmm", "property": "magnetic ground state among collinear orders", "method": {"name": "r²SCAN", "program": "dft", "known_error": "On metals of V to Ni other than oxides and halides in our tests, it told rightly whether a magnet has a net moment or is an antiferromagnet in 82 of 96, made strong magnets' net moments 14% too large on average, and gave moments to 13 of 22 that have no magnetic order. Its competing phases and elements may have used any of our builds. Put on one zero, their energies agreed within 0.13 meV per atom in nine of ten, but about one magnetic run in fifty ended in another state."}, "notes": ["The moments are spins alone, and a site's is that within a sphere whose radius is about 0.4 of its atom's shortest bond.", "A label such as Co1 counts that element's sites, in the structure's order.", "Moments that are too large can reverse the polarisation's sign, as they do in iron.", "r²SCAN puts the magnetic metals Cr, Fe and Co too low in energy beside many of their compounds, so one that has been made can seem unstable, most of all where that element is among its competing phases.", "In our tests r²SCAN made most magnetic metals' net moments too large, a few by over half. A weak moment can be several times too large, and even a large one may not be real."], "caution": "Some of these results are doubtful; see the notes after them.", "structure": {"cell": {"a": 4.979, "c": 7.136}, "sites": [["Fe", "1a", 0, 0, 0], ["Co", "1b", 0, 0, 0.5], ["Co", "1d", 0.5, 0.5, 0.5], ["Co", "2e", 0, 0.5, 0.5], ["Co", "2f", 0, 0.5, 0], ["Co", "8r", 0.2486, 0.2486, 0.257], ["Ge", "1c", 0.5, 0.5, 0]], "relaxed_in": "r²SCAN", "starting_structure": "a calculated one from the Alexandria database"}, "values": {"magnetic_order": "ferromagnetic", "kind_of_order_is_decided_in_this_method": true, "net_moment_μB_per_formula_unit": 27.71, "magnetisation_T": 1.83, "site_moments_μB": {"Fe": 2.96, "Co1": 1.94, "Co2": 1.99, "Co3": 1.92, "Co4": 1.75, "Co5": 1.89}, "spin_polarisation_at_fermi_level_percent": -60, "list_of_orders": [{"order": "parallel spins", "energy_meV_per_magnetic_atom": 0}, {"order": "spins opposed in none of the Co1–Co5 pairs at 2.47 Å, none of the Co3–Co5 pairs at 2.47 Å, all of the Co2–Co5 pairs at 2.48 Å, none of the Co4–Fe pairs at 2.49 Å and none of the Co5–Fe pairs at 2.54 Å", "energy_meV_per_magnetic_atom": 85}, {"order": "Co opposed to Fe (spins opposed in none of the Co1–Co5 pairs at 2.47 Å, none of the Co3–Co5 pairs at 2.47 Å, none of the Co2–Co5 pairs at 2.48 Å, all of the Co4–Fe pairs at 2.49 Å and all of the Co5–Fe pairs at 2.54 Å)", "energy_meV_per_magnetic_atom": 86}, {"order": "spins opposed in all of the Co1–Co5 pairs at 2.47 Å, all of the Co3–Co5 pairs at 2.47 Å, none of the Co2–Co5 pairs at 2.48 Å, all of the Co4–Fe pairs at 2.49 Å and none of the Co5–Fe pairs at 2.54 Å", "energy_meV_per_magnetic_atom": 253}]}, "ground_state": {"method": "r²SCAN", "program": "dft", "energy_above_hull_meV_per_atom": 67}, "notes_on_the_results": {"notes": ["By their coarse meshes of k-points, the list's energies can be several meV off.", "The polarisation is averaged over about 0.1 eV, and is negative since it favours the minority spin.", "This is the lowest state found from 33 collinear starts. The list's distances and energies, per Fe or Co atom, are from rougher runs with fewer k-points, on the structure relaxed from parallel spins. The list leaves out further states, from +135 up."]}}